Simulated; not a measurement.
{"formula": "HgZn(SeCN)4", "space_group": "I-4", "property": "electric field gradients and quadrupole couplings", "method": {"name": "r²SCAN", "program": "dft", "known_error": "These runs use's own PAW data, which differ from the ground state's."}, "notes": ["The gradients are for atoms at rest. Vzz is the tensor's principal value of largest size. A coupling is the size of eQVzz/h, for the isotope's tabulated quadrupole moment Q (Stone, IAEA, INDC(NDS)-0833, 2021).", "Spin–orbit coupling is left out, which can move the gradients at and beside Hg. In our tests it moved some heavy elements' by next to nothing, and Bi's in Bi₂Se₃ by over half.", "We haven't compared a gradient at Hg with measurement, so the known error doesn't cover it.", "The remaining notes are on the crystal's structure and ground state.", "The gap in r²SCAN is typically 20 to 30% too narrow, by our tests."], "structure": {"cell": {"a": 11.3, "c": 4.882}, "sites": [["Hg", "2a", 0, 0, 0], ["Zn", "2c", 0, 0.5, 0.25], ["C", "8g", 0.0693, 0.2839, 0.8912], ["N", "8g", 0.0414, 0.3653, 0.0213], ["Se", "8g", 0.1152, 0.1601, 0.6865]], "relaxed_in": "r²SCAN", "starting_structure": "a measured one from the Crystallography Open Database"}, "values": {"sites": {"Hg": {"Vzz_1e21_V_per_m2": 3.43, "asymmetry": 0.0, "Vzz_axis": "along c", "isotope": "201Hg", "quadrupole_coupling_size_MHz": 32.1, "highest_NQR_line_MHz": 16.1}, "Zn": {"Vzz_1e21_V_per_m2": 0.122, "asymmetry": 0.0, "isotope": "67Zn", "quadrupole_coupling_size_MHz": 0.36, "highest_NQR_line_MHz": 0.108}, "C": {"Vzz_1e21_V_per_m2": -3.83, "asymmetry": 0.01}, "N": {"Vzz_1e21_V_per_m2": -3.38, "asymmetry": 0.49, "isotope": "14N", "quadrupole_coupling_size_MHz": 1.67, "highest_NQR_line_MHz": 1.45}, "Se": {"Vzz_1e21_V_per_m2": 53.1, "asymmetry": 0.65}}}, "ground_state": {"method": "r²SCAN", "program": "dft", "energy_above_hull_meV_per_atom": 345, "magnetic_order": "none"}, "run_times": {"this_property": ["r²SCAN single point with electric field gradients (14 atoms, 160 k-points): 38 s on 4 vCPUs (Intel Xeon)."]}}